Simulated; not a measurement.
{"formula": "NaMgIrH6", "space_group": "P-43m", "property": "band gap", "method": {"name": "HSE06, without phonons or spin–orbit coupling, but for the values that name the coupling", "program": "dft", "known_error": "In our tests on nine compounds of Pd, Pt or Ir without moments, none an oxide, fluoride or chloride, HSE06 missed the measured gap by 0.3 eV on average, either way."}, "notes": ["If this gap lies between the filled and the empty d levels of Ir, excitations within that shell can absorb light far below it.", "The change that spin–orbit coupling makes to the gap is from HSE06 made self-consistent with it."], "structure": {"cell": {"a": 6.877}, "sites": [["Na", "1a", 0, 0, 0], ["Na", "3d", 0.5, 0, 0], ["Mg", "1b", 0.5, 0.5, 0.5], ["Mg", "3c", 0, 0.5, 0.5], ["Ir", "4e", 0.2673, 0.2673, 0.2673], ["H", "12i", 0.2594, 0.2594, 0.5063], ["H", "12i", 0.2637, 0.2637, 0.0252]], "relaxed_in": "r²SCAN", "starting_structure": "a guess, made by putting other elements into another crystal's structure, and relaxing or resizing it with learned potentials"}, "values": {"band_gap_eV": 4.83, "gap_type": "indirect", "valence_top_at": "R", "conduction_bottom_at": "Γ", "least_direct_gap_eV": 5.04, "least_direct_gap_at": "Γ", "band_gap_with_spin_orbit_eV": 4.66, "least_direct_gap_with_spin_orbit_eV": 4.84}, "ground_state": {"method": "r²SCAN", "program": "dft", "energy_above_hull_meV_per_atom": 0, "band_gap_eV": 4.1, "band_gap_with_spin_orbit_eV": 3.91, "magnetic_order": "none"}, "run_times": {"this_property": ["HSE06 single point with band energies, 2 runs (36 atoms, 3×3×3 k-mesh): 37 s (bands at 2 k-points) and 56 s (bands at 4 k-points) on 16 vCPUs (Intel Xeon).", "HSE06+SOC single point with band energies (36 atoms, 3×3×3 k-mesh, bands at 2 k-points): 4.0 min on 32 vCPUs (Intel Xeon).", "Together these used 2.6 vCPU-hours."]}}